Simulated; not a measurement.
{"formula": "NaBePO4", "space_group": "P2_1/c", "property": "the electronic and static permittivities, Born charges and optical vibrations at Γ", "method": {"name": "the dielectric response, starting from the crystal as relaxed in HSE06+D3", "program": "our DFT code", "run_in": "HSE06+D3", "as_run": ["Our DFT code calculated the response to a field and the vibrations at Γ by perturbation theory in HSE06+D3, for the relaxed crystal. The force constants come from a coarser k-mesh than usual, and are corrected by the change that r²SCAN shows between the two."], "by_quantity": ["birefringence: HSE06+D3, of the electrons alone, at long wavelengths; in size", "refractive index: HSE06+D3, of the electrons alone, at long wavelengths"], "in_general": "Perturbation theory gives the electronic permittivity and, except in most magnets, the Born charges. Where it can't take the ground state's functional, another stands in. Harmonic vibrations give the ions' part. Against measurements, r²SCAN's electronic permittivity was typically 5% off (HSE06's 2%), at worst 31% high or 66% low, and the top frequency 3%. Across 120 crystals, r²SCAN's static permittivity was typically 4% off below 20, and 21% above. Our DFT code gives the electrons' response and force constants. A repeat uses VASP. Our own scripts take slopes where runs give only forces or Berry phases, impose symmetry and sum rules, find the modes, and apply Gonze and Lee's formulas."}, "notes": ["Our DFT code calculated the response to a field and the vibrations at Γ by perturbation theory in HSE06+D3, for the relaxed crystal. The force constants come from a coarser k-mesh than usual, and are corrected by the change that r²SCAN shows between the two."], "structure": {"cell": {"a": 8.047, "b": 7.701, "c": 16.19, "beta": 119.76}, "sites": [["Na", "4e", 0.0023, 0.0043, 0.2495], ["Na", "4e", 0.2962, 0.0348, 0.0681], ["Na", "4e", 0.3566, 0.0321, 0.5889], ["Be", "4e", 0.0188, 0.1673, 0.4198], ["Be", "4e", 0.3186, 0.1664, 0.2401], ["Be", "4e", 0.3427, 0.6664, 0.4089], ["P", "4e", 0.027, 0.711, 0.9187], ["P", "4e", 0.316, 0.7163, 0.7363], ["P", "4e", 0.3408, 0.2135, 0.9083], ["O", "4e", 0.0711, 0.2484, 0.5225], ["O", "4e", 0.1074, 0.5265, 0.937], ["O", "4e", 0.1183, 0.2304, 0.6872], ["O", "4e", 0.1265, 0.2231, 0.8754], ["O", "4e", 0.1931, 0.6619, 0.4478], ["O", "4e", 0.2091, 0.6592, 0.1524], ["O", "4e", 0.246, 0.7353, 0.8083], ["O", "4e", 0.2723, 0.5304, 0.698], ["O", "4e", 0.3876, 0.0303, 0.8898], ["O", "4e", 0.3924, 0.1582, 0.3524], ["O", "4e", 0.4551, 0.2444, 0.5151], ["O", "4e", 0.4685, 0.2491, 0.2127]], "relaxed_in": "HSE06+D3", "starting_structure": "a measured one from the Crystallography Open Database"}, "values": {"electronic_permittivity": 2.41, "static_permittivity": 6.1, "refractive_index": 1.552, "birefringence": 0.01, "lowest_optical_vibration_at_Γ_in_cm⁻¹": 70, "highest_vibration_at_Γ_without_the_longitudinal_shift_in_cm⁻¹": 1204, "highest_vibration_at_Γ_with_the_longitudinal_shift_in_cm⁻¹": 1218}, "notes_on_the_results": {"notes": ["Electronic permittivity ε∞, with the ions held: 2.39 along b, and from 2.41 to 2.42 in the plane of a and c, with a mean of 2.41. Well below the gap and above the vibrations, the mean gives a refractive index of 1.552, and the birefringence is 0.010.", "Born charges in e, as means over directions, with their range over an element's sites: Na +1.11 to +1.15, Be +1.95 to +1.99, P +3.44 to +3.47, O −1.67 to −1.61.", "Static permittivity, with the ions free and the cell held: 6.07 along b, and from 6.03 to 6.31 in the plane of a and c, with a mean of 6.13. Of the 3.72 that the ions add to the mean, 0.26 comes from the vibration at 181 cm⁻¹ (kinetic energy 47% O and 44% Na). The lowest vibration that adds 0.1 or more is at 125 cm⁻¹ (52% O, 32% Na and 12% P), and adds 0.12. The polar vibrations' mean frequency, weighted by what each adds and taken over inverse squares, is 206 cm⁻¹. That leaves out those under 102 cm⁻¹, which together add only 0.09.", "Optical vibrations at Γ, without the longitudinal shift, run from 70 to 1204 cm⁻¹, and number 249. The lowest one's kinetic energy is 69% O and 18% P, and the highest one's 60% O and 38% P. With the field that a long polar wave brings, the highest frequency in any direction is 1218 cm⁻¹."]}, "run_times": {"this_calculation": ["Our DFT code, HSE06+D3 DFPT Γ-point phonons with their ground state (84 atoms, 4 k-points): 48 min on 32 vCPUs (AMD EPYC).", "Our DFT code, r²SCAN DFPT Γ-point phonons with their ground state, 2 runs (84 atoms): 3.3 min (4 k-points) and 4.3 min (12 k-points) on 16 vCPUs (AMD EPYC).", "Our DFT code, HSE06 single point (84 atoms, 4 k-points): 32 s on 16 vCPUs (AMD EPYC).", "Our DFT code, HSE06 DFPT permittivity and Born charges with their ground state (84 atoms, 4 k-points): 18 min on 32 vCPUs (AMD EPYC).", "Together these used 37 vCPU-hours."]}}